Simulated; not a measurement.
{"step": "SiH3Cl* → SiH3* + Cl*", "covered_by": "(EtCp)*, 5 in the cell, or 3.3 a nm²", "abbreviations": {"EtCp": "ethylcyclopentadienyl, C7H9"}, "face": "NiSi₂(111)", "about": "Part of a network of reactions for the thermal atomic layer deposition of NiSi2 on itself. The slab was cut from the crystal at rev-vdW-DF2's lattice (a = 5.437 Å), and is 10.9 Å thick, with its lowest 50% of atoms held and Si outermost. In rev-vdW-DF2 it had the lowest surface energy of 18 endings of 9 low-index faces that aren't polar, each in its smallest cell, at chemical potentials midway between those of the film's equilibria with its two neighbouring solids. In rev-vdW-DF2's tests of this slab with Cl, CO and an adatom, a finer k-mesh than the energies' moved an energy of adsorption by up to 0.02 eV (2.5%), a wider cell (where the site was the same) by 0.009 eV (1.1%), and more held layers by 0.01 eV (1.2%), where the percentages are of those energies' mean size.", "method": "Plane-wave PAW DFT in our DFT code. rev-vdW-DF2 made the structures and vibrations, from starts that learned potentials proposed, and r²SCAN+rVV10, optB88-vdW and RPBE are single points on those structures. optB88-vdW is close kin to rev-vdW-DF2, so their agreement shows little. RPBE has no dispersion, so it binds large fragments too weakly, to the slab and to each other. A star marks what is adsorbed. Energies are electronic, with no zero-point energy unless they say so. PET-MAD ran with D3 dispersion. The slab is Ni48Si96, with its lowest 72 atoms held, in a cell of 1.54 nm² by 30 Å, with a dipole correction. Its k-mesh is 2×2 shifted for structures and 2×2 shifted for energies, which are extrapolated from a Gaussian smearing of 0.2 eV. Each energy had a search for lower electronic states. rev-vdW-DF2's also tested for a magnet, and the other methods have spin only where it found one. In a bond or a structure the slab's atoms are marked (s) and the layer's (l), and z is from the slab's highest atom under the layer alone. Atoms count as bonded within 1.22 times the sum of their covalent radii plus 0.1 Å, and hollows of different stacking aren't told apart. Wavenumbers are with the slab held still, so by the reduced mass the stretch of a bond to one of its atoms is too low, by up to about half where that atom is much the lighter. The layer is held still too, so the stretch of a heavy atom's bond to one of its light atoms can be several times too low. The layer's copies are spectators, and whatever the equation names is added to them. Every structure has that same count, which stay whole on the slab but are arranged anew, and its energy is taken against the layer alone, as its own search arranged it, which needn't be the lowest way. What is added can squeeze the spectators into the rest of a small cell, which can cost more than on a wide face at this coverage. Only a metal atom that is added, bare or in a complex, may bond to spectators, and not if one of its ligands is their like. Any other bond to one counts as another species, and so as another step. Whether such a layer would form, or last at a process's temperature, isn't tested here. Each reactant and product is at its lowest found, in a cell of its own with the whole layer. But SiH3Cl* was sought by landing the free molecule, so a lower form may lie behind a barrier. A path may pass through such a form, and the values still count from the given one.", "the_layer_alone_in_rev-vdW-DF2": {"copies_by_their_bonds": {"C to 1 Si (×3)": 2, "C to 1 Si": 2, "C to 1 Ni; C to 1 Si (×2)": 1}}, "search": "The learned potential PET-MAD began 18 scans and 40 guesses with the bonds half made, tried tops in 112 further arrangements of the spectators, and refined the lowest. DFT tried 2 of its lowest paths, and a lower one may exist. Moves between sites, of the spectators too, are taken to be faster than the step.", "known_errors": ["Against 15 barriers of small molecules on Ru, Rh, Ir and NiAl, derived from measurements (three are those of functionals that match molecular beams, one of them RPBE), the mean absolute error was 0.41 eV (46% of the mean size) in rev-vdW-DF2, 0.50 (55%) in r²SCAN+rVV10, 0.35 (39%) in optB88-vdW and 0.16 (18%) in RPBE. On average rev-vdW-DF2 put the 7 from the gas 0.56 eV (77%) too low, the 5 splittings on the surface 0.29 eV (31%) too low and the 3 recombinations 0.28 eV (22%) too high. In rev-vdW-DF2, 29 differences between them of over 0.2 eV (0.87 on average) were 58% off, and 86% had the right sign. So rev-vdW-DF2 missed our pass mark (0.2 eV and 25%, with differences under 50% off and 85% right in sign). RPBE met it. Trends between faces are barely tested. No measured case had a halogen, a precursor or a large ligand, or was on Mo or a silicide.", "That check is of clean faces. Among spectators only two values were checked, water's binding among O on Ru and CO's barrier to burning among O on Rh (with 0.44 of a layer, against the measured 0.5), and the mean absolute error was 0.18 eV (20% of the mean size) in rev-vdW-DF2, 0.33 (37%) in r²SCAN+rVV10, 0.18 (21%) in optB88-vdW and 0.27 (30%) in RPBE. These are too few for a pass.", "A lower arrangement may exist. A fragment that is no step's reactant has seldom had such a start.", "Of 161 random states and tops on covered faces, a search twice as long from another seed found one lower by over 0.1 eV for 29 (18%), by 1.12 eV at most, and only a higher one for 25. It found one for 1 of the 2 that had none.", "In 14 random cases with no spin in the narrower cells, VASP's r²SCAN+rVV10 gave the saddles' heights over their two ends within 0.008 eV of this program's on average (1.0% of their mean size), and 0.04 eV at worst."], "outcome": "The top is a saddle that was converged on DFT's forces, with a negative curvature along its mode. DFT relaxations from its two sides gave the structures before and after it. Those could stop at 0.05 eV/Å, so either may be a shelf and no true minimum.", "top_above_the_reactants_eV": {"covered": {"rev-vdW-DF2": 1.48, "r²SCAN+rVV10": 1.57, "optB88-vdW": 1.45, "RPBE": 1.88, "range": "0.43 eV, 27% of their mean size (0.12 eV without RPBE)"}, "clean": {"rev-vdW-DF2": 0.55, "r²SCAN+rVV10": 0.61, "optB88-vdW": 0.62, "RPBE": 0.76}}, "top_above_the_free_molecule_eV": {"covered": {"rev-vdW-DF2": 1.15, "r²SCAN+rVV10": 1.23, "optB88-vdW": 1.01, "RPBE": 2.04, "range": "1.03 eV, 76% of their mean size (0.22 eV without RPBE)", "signs": "agree"}, "clean": {"rev-vdW-DF2": 0.26, "r²SCAN+rVV10": 0.31, "optB88-vdW": 0.25, "RPBE": 0.91}}, "top_above_the_products_eV": {"covered": {"rev-vdW-DF2": 1.5, "r²SCAN+rVV10": 1.82, "optB88-vdW": 1.48, "RPBE": 1.22, "range": "0.60 eV, 40% of their mean size (0.34 eV without RPBE)"}, "clean": {"rev-vdW-DF2": 1.44, "r²SCAN+rVV10": 1.68, "optB88-vdW": 1.5, "RPBE": 1.53}}, "reaction_energy_eV": {"covered": {"rev-vdW-DF2": -0.01, "r²SCAN+rVV10": -0.25, "optB88-vdW": -0.03, "RPBE": 0.66, "range": "0.91 eV, 383% of their mean size (0.24 eV without RPBE)", "signs": "differ, but only by RPBE's"}, "clean": {"rev-vdW-DF2": -0.89, "r²SCAN+rVV10": -1.07, "optB88-vdW": -0.88, "RPBE": -0.76}}, "rise_of_the_top_from_the_clean_face_eV": {"rev-vdW-DF2": 0.9, "r²SCAN+rVV10": 0.92, "optB88-vdW": 0.76, "RPBE": 1.13, "range": "0.37 eV, 40% of their mean size (0.16 eV without RPBE)", "signs": "agree"}, "rates": {"about": "By transition-state theory, at kT/h over the highest in free energy of the top and the two sides, with no tunnelling, diffusion or count of equivalent paths. Where two fragments meet, a constant is per site, and is to be multiplied by both coverages. The adsorbate's atoms vibrate harmonically on a rigid slab, with imaginary modes and those under 50 cm⁻¹ raised to that, which understates the entropy of what is loosely bound. They leave out the layer's own vibrations and the entropy of its arrangements.", "°C": [200, 300, 400], "forward": {"rev-vdW-DF2_zero_point_change_to_the_top_eV": -0.04, "rev-vdW-DF2_prefactor_over_the_top_at_300_°C_per_s": "2.4e+11", "log10_rate_constant_per_s": {"rev-vdW-DF2": [-4.0, -1.4, 0.5], "r²SCAN+rVV10": [-5.0, -2.1, -0.1], "optB88-vdW": [-3.7, -1.1, 0.8], "RPBE": [-8.3, -4.9, -2.4], "range": [4.6, 3.8, 3.2], "range_without_RPBE": [1.3, 1.0, 0.9]}}, "backward": {"rev-vdW-DF2_zero_point_change_to_the_top_eV": -0.03, "rev-vdW-DF2_prefactor_over_the_top_at_300_°C_per_s": "6.3e+12", "log10_rate_constant_per_s": {"rev-vdW-DF2": [-2.9, -0.1, 1.8], "r²SCAN+rVV10": [-6.3, -3.0, -0.6], "optB88-vdW": [-2.7, 0.0, 2.0], "RPBE": [0.1, 2.3, 3.9], "range": [6.4, 5.3, 4.5], "range_without_RPBE": [3.6, 3.0, 2.6]}}, "from_the_gas": {"about": "Of an ideal gas that is trapped at every collision, and then either leaves or takes this step, on 15 sites a nm². It assumes a free way to where the path begins, which may be a ready hole in the layer, so the real chance may be orders of magnitude lower.", "collisions_per_site_and_s_at_10_Pa": [9900.0, 9000.0, 8300.0], "log10_chance_per_collision_if_the_way_in_is_free": {"rev-vdW-DF2": [-16.5, -14.3, -12.6], "r²SCAN+rVV10": [-17.4, -14.9, -13.2], "optB88-vdW": [-15.0, -13.0, -11.5], "RPBE": [-26.0, -22.0, -19.2], "range": [11.0, 9.0, 7.7], "range_without_RPBE": [2.4, 1.9, 1.7]}}}, "in_rev-vdW-DF2": {"apart": {"SiH3Cl*": "it lies clear of the slab", "Cl*": "Cl to 1 Si", "SiH3*": "Si to 1 Si"}, "along_the_path": {"before": {"eV_against_the_top_on_the_structures_mesh": -1.03, "parting_Si1–Cl5_Å": 2.09, "bonded": "it lies clear of the slab"}, "top": {"eV_against_the_top_on_the_structures_mesh": 0.0, "parting_Si1–Cl5_Å": 2.6, "bonded": "Si to 1 Si"}, "after": {"eV_against_the_top_on_the_structures_mesh": -0.87, "parting_Si1–Cl5_Å": 3.33, "bonded": "Si to 1 Si; Cl to 1 Si"}}, "at_the_top": {"bonds_to_the_slab_Å": {"Si1–Si(s)": [2.45]}, "own_bonds_Å": {"Si1–H2": 1.5, "Si1–H3": 1.51, "Si1–H4": 1.48, "Si1–Cl5": 2.6}, "bader_charge_e": -0.33, "bader_charges_e": {"Si1": 2.18, "H2": -0.63, "H3": -0.61, "H4": -0.64, "Cl5": -0.63}, "work_function_eV": {"the_layer_alone": 3.8, "with_it": 4.24}, "wavenumbers_cm-1": "151i 89 111 126 162 213 383 504 715 748 840 929 1872 2110 2228", "to_the_nearest_spectators_Å": ["H4–H(l) 2.03", "Cl5–H(l) 2.36", "Cl5–H(l) 2.44"], "structure_Å": "Si1 0.00 0.00 1.93; H2 0.91 -0.08 3.12; H3 0.27 1.32 1.24; H4 -1.16 -0.89 2.14; Cl5 -1.85 1.71 2.60; Si(s) 0.93 -0.94 -0.14; H(l) -1.89 -2.50 3.12; H(l) -3.98 2.71 2.73; H(l) -3.96 0.48 2.47"}}, "notes": ["Some of the clean face's values are from a cell of another width.", "In RPBE the reactant lies above the free molecule at this structure, so barriers and rates from that state mean little there."], "notes_on_the_results": {"doubts": ["The top, with the layer, moves an atom of the slab by about 0.82 Å, so it doesn't simply lie on the face as that was cut."]}, "run_times": ["a search for a fragment's layers with the learned potential PET-MAD (288 atoms): 11,921 s on 16 vCPUs (AMD EPYC).", "anneals by molecular dynamics, and relaxations with a learned potential, and not DFT (224 atoms): 62 s on one shared H100.", "relaxations with a learned potential, and not DFT (224 atoms): 2 s on one shared H100.", "rev-vdW-DF2 relaxation of a slab in our DFT code, 5 runs (224 atoms): 483 to 827 s each on 16 vCPUs (AMD EPYC).", "rev-vdW-DF2 single point on a slab in our DFT code, with a search for lower electronic states, 4 runs (224 to 229 atoms): 76 to 969 s each on 16 vCPUs (AMD EPYC).", "a search for a fragment's poses with the learned potential PET-MAD (149 atoms): 400 s on 16 vCPUs (AMD EPYC).", "a search for a step's saddles with the learned potential PET-MAD, 2 runs (149 to 229 atoms): 2,744 to 9,853 s each on 16 vCPUs (AMD EPYC).", "a search for a fragment's poses among spectators with the learned potential PET-MAD (229 atoms): 2,131 s on 16 vCPUs (Intel Xeon).", "rev-vdW-DF2 search for a saddle and its ends in our DFT code, with the learned potential PET-MAD choosing the steps (229 atoms): 2,265 s on 16 vCPUs (AMD EPYC).", "r²SCAN+rVV10 single point on a slab in our DFT code, with a search for lower electronic states, 2 runs (224 to 229 atoms): 360 to 476 s each on 16 vCPUs (AMD EPYC).", "optB88-vdW single point on a slab in our DFT code, with a search for lower electronic states, 2 runs (224 to 229 atoms): 109 to 111 s each on 16 vCPUs (AMD EPYC).", "RPBE single point on a slab in our DFT code, with a search for lower electronic states, 2 runs (224 to 229 atoms): 75 to 90 s each on 16 vCPUs (AMD EPYC).", "rev-vdW-DF2 force constants of an adsorbate by finite differences in our DFT code (229 atoms): 1,177 s on 16 vCPUs (AMD EPYC)."]}